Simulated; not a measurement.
{"formula": "PbHfO3", "space_group": "Pbam", "property": "relaxed structure and ground state", "method": {"name": "RPBE", "program": "dft", "in_general": "The crystal is relaxed with density functional theory in a plane-wave PAW code, using RPBE, a GGA functional, with spin. DFT starts from a learned potential's guess (PET-MAD or PET-OMat) where that lies near the starting structure, and from the starting structure too where the guess goes far. A few collinear magnetic orders are tried wherever a moment survives, and the relaxation keeps the starting symmetry unless such an order lowers it. All this is at 0 K, for perfectly ordered crystals, without zero-point energy, spin–orbit coupling, a Hubbard U or long-range dispersion forces.", "caveats": ["Spin–orbit coupling, which is left out, may narrow this gap. In our tests on 186 insulators with lead, pooled over methods from PBE and r²SCAN to hybrids and G₀W₀, it took 0.3 eV off the gap in the median, and up to 1.4."]}, "structure": {"cell": {"a": 6.001, "b": 11.911, "c": 8.338}, "sites": [["Pb", "4g", 0.1978, 0.1334, 0], ["Pb", "4h", 0.1905, 0.1275, 0.5], ["Hf", "8i", 0.2389, 0.3774, 0.2503], ["O", "4e", 0, 0, 0.288], ["O", "4f", 0, 0.5, 0.2667], ["O", "4g", 0.2103, 0.8976, 0], ["O", "4h", 0.2292, 0.8485, 0.5], ["O", "8i", 0.0264, 0.2411, 0.225]], "relaxed_in": "RPBE", "starting_structure": "a measured one from the Crystallography Open Database", "before_relaxation": {"space_group": "Pbam", "cell": {"a": 5.84, "b": 11.706, "c": 8.175}, "sites": [["Pb", "4g", 0.2072, 0.1298, 0], ["Pb", "4h", 0.2114, 0.1232, 0.5], ["Hf", "8i", 0.2421, 0.3745, 0.2545], ["O", "4e", 0, 0, 0.2932], ["O", "4f", 0, 0.5, 0.265], ["O", "4g", 0.1996, 0.9017, 0], ["O", "4h", 0.2329, 0.8439, 0.5], ["O", "8i", 0.028, 0.241, 0.219]]}}, "values": {"volume_Å3_per_atom": 14.9, "density_g_per_cm3": 9.67, "formation_energy_eV_per_atom": -2.353, "band_gap_eV": 2.95, "least_direct_gap_eV": 2.95, "magnetic_order": "none"}, "measured": ["Measured at an unlisted temperature: a = 5.840 Å, b = 11.706 Å and c = 8.175 Å (Philosophical Magazine, Part A 79, 847, 1999; COD 1521291). The relaxed volume is 6.6% larger. In the measured cell, the relaxed fractional coordinates put every atom within 0.14 Å of its measured place."], "notes_on_the_results": {"notes": ["Relaxed PbHfO₃: space group Pbam, 40 atoms in the primitive cell, 14.90 Å³ per atom, 9.67 g/cm³", "Neighbours: Pb1 has 4 O (1 at 2.48, 2 at 2.49 and 1 at 2.81 Å) [PbO₄, all to one side, with angles of 71, 83, 98 and 122°; 5 more O at 3.10 to 3.19 Å]. Pb2 has 6 O at 2.53 to 2.84 Å [2 more O at 3.09 Å]. Hf has 6 O at 2.05 to 2.24 Å [HfO₆ octahedron, angles 82 to 98°]. O1 and O4 have 2 Hf at 2.12 to 2.16 Å (159 to 163° apart) and 2 Pb at 2.53 to 2.68 Å. O2 has 2 Hf at 2.05 Å (172° apart). O3 and O5 have 2 Hf at 2.08 to 2.24 Å (159 to 163° apart) and 2 Pb (1 at 2.48 to 2.49 and 1 at 2.81 to 2.84 Å). The shortest Pb–Hf distance is 3.42 Å and Pb–Pb 3.80 Å.", "Formation energy: −2.353 eV per atom, from fcc Pb (space group Fm-3m), hcp Hf (space group P6_3/mmc) and O₂ molecules.", "Magnetism: no moments survive from a start with parallel spins.", "Band gap (RPBE): 2.95 eV, direct, at Γ. Spin–orbit coupling, which is left out, may narrow this gap. In our tests on 186 insulators with lead, pooled over methods from PBE and r²SCAN to hybrids and G₀W₀, it took 0.3 eV off the gap in the median, and up to 1.4."]}, "run_times": {"this_calculation": ["The learned potential PET-MAD, first guess at the structure, which DFT may not use (40 atoms): 22 s on 4 vCPUs (AMD EPYC).", "RPBE single point (40 atoms, 16 k-points, spin-polarised): 82 s on 4 vCPUs (AMD EPYC).", "RPBE single point (40 atoms, 72 k-points): 13 s on 16 vCPUs (AMD EPYC).", "RPBE relaxation (40 atoms, 16 k-points, 8 steps): 94 s on 16 vCPUs (AMD EPYC).", "RPBE single point with band energies (40 atoms, 16 k-points, bands at 42 k-points): 28 s on 16 vCPUs (AMD EPYC).", "RPBE single point with band energies, 2 runs (40 atoms, 16 k-points): 36 s (bands at 6 k-points) and 41 s (bands at 10 k-points) on 4 vCPUs (AMD EPYC).", "Together these used 48 vCPU-minutes."]}}